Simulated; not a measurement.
{"formula": "Rb3SbS3", "space_group": "P2_13", "property": "Bader charges", "method": {"name": "r²SCAN+rVV10, with Bader's analysis of the density", "program": "our DFT code", "known_error": "In our tests on over 100 crystals, our DFT code's and VASP's mean charges of an element differed by 0.01 e in the median, and by about 0.3 e at most, in perchlorates, where our DFT code's match a calculation with all the electrons."}, "notes": ["A Bader charge is not an oxidation state: in a salt it's usually smaller, and in an alloy it also counts how the atoms share the space.", "Our own script averages the atoms' charges, and gives any maximum of the density on a bond between two like atoms of a non-metal or metalloid to those atoms.", "The values leave out spin–orbit coupling.", "The remaining notes are on the crystal's structure and ground state.", "The gap in r²SCAN+rVV10 is typically 20 to 30% too narrow, by our tests."], "values": {"mean_charges_e": {"Rb": 0.81, "Sb": 1.03, "S": -1.15}, "mean_basin_volumes_Å3": {"Rb": 28.8, "Sb": 32.3, "S": 38.1}}, "structure": {"cell": {"a": 9.769}, "sites": [["Rb", "4a", 0.0601, 0.0601, 0.0601], ["Rb", "4a", 0.5656, 0.5656, 0.5656], ["Rb", "4a", 0.8216, 0.8216, 0.8216], ["Sb", "4a", 0.2789, 0.2789, 0.2789], ["S", "12b", 0.0406, 0.2553, 0.3483]], "relaxed_in": "r²SCAN+rVV10", "starting_structure": "a calculated one from the Materials Project"}, "ground_state": {"method": "r²SCAN+rVV10", "program": "our DFT code", "energy_above_hull_meV_per_atom": 0, "magnetic_order": "none"}, "run_times": {"this_property": ["Our DFT code, r²SCAN+rVV10 single point with Bader charges (28 atoms, 54 k-points): 21 s on 16 vCPUs (AMD EPYC)."]}}